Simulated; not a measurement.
{"formula": "HfFe4Zn", "space_group": "F-43m", "property": "electric field gradients and quadrupole couplings", "method": {"name": "r²SCAN", "program": "dft", "known_error": "In our tests on 74 crystals, none a known magnet or with a U, 83 quadrupole couplings lay typically 10% from the measured ones, but small ones can be far off, and in four salts with nearly degenerate d orbitals Fe's Mössbauer splittings were mostly 1.6 to 3 times too large."}, "notes": ["The gradients are for atoms at rest. Vzz is the tensor's principal value of largest size.", "Spin–orbit coupling is left out, which can move the gradients at and beside Hf. In our tests it moved some heavy elements' by next to nothing, and Bi's in Bi₂Se₃ by over half.", "The gradients are those of the magnetic state, whose order, uneven filling of the orbitals or slight distortion can give a site a gradient or an asymmetry that the structure's symmetry forbids. Where it makes a site's atoms differ, the largest is given.", "The remaining notes are on the crystal's structure and ground state.", "r²SCAN puts the magnetic metals Cr, Fe and Co too low in energy beside many of their compounds, so one that has been made can seem unstable, most of all where that element is among its competing phases.", "r²SCAN can give a metal moments that are too large, or that the real one lacks, and can choose the wrong order."], "values": {"sites": {"Hf": {"Vzz_1e21_V_per_m2": 0.0}, "Fe": {"Vzz_1e21_V_per_m2": -7.91, "asymmetry": 0.0, "Vzz_axis": "along ⟨111⟩"}, "Zn": {"Vzz_1e21_V_per_m2": 0.0}}}, "structure": {"cell": {"a": 6.882}, "sites": [["Hf", "4a", 0, 0, 0], ["Fe", "16e", 0.6255, 0.6255, 0.6255], ["Zn", "4c", 0.25, 0.25, 0.25]], "relaxed_in": "r²SCAN", "starting_structure": "a calculated one from the Alexandria database"}, "ground_state": {"method": "r²SCAN", "program": "dft", "energy_above_hull_meV_per_atom": 86, "magnetic_order": "ferrimagnetic"}, "notes_on_the_results": {"notes": ["Among the atoms of Fe, Vzz lies along 4 different directions.", "By Löwdin's projections, Fe's d orbitals hold 6.82 electrons, and dxy + dx²−y² − (dxz + dyz)/2 − dz² is −0.10, with z along the axis of Vzz. These counts move charge from anions to cations, so they compare only between sites with like neighbours, and to about 0.03 electron. A positive imbalance makes Vzz more positive, but uneven p orbitals, which aren't counted, often outweigh it."]}, "run_times": {"this_property": ["r²SCAN single point with electric field gradients (6 atoms, 17×17×17 k-mesh, spin-polarised): 34 s on 16 vCPUs (AMD EPYC).", "r²SCAN single point with electric field gradients (6 atoms, 13×13×13 k-mesh, spin-polarised): 58 s on 4 vCPUs (AMD EPYC).", "r²SCAN single point (6 atoms, 10×10×10 k-mesh, spin-polarised): 43 s on 4 vCPUs (AMD EPYC).", "Together these used 16 vCPU-minutes."]}}